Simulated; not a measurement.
{"formula": "ScMg2Zn3", "space_group": "P4/mmm", "property": "orbital make-up of the electronic states", "method": {"name": "r²SCAN, with Löwdin's projections of the states", "program": "our DFT code", "known_error": "In our tests on 61 crystals, our DFT code and VASP agreed within 0.05 eV on a centre and 1 point on a share nine times in ten, but another choice of orbitals often changes a share by 10 to 60% of itself, and typically moves a centre by 0.1 eV, or by 0.3 for an early metal's d and 0.7 for a metal's p."}, "notes": ["Our DFT code projects the states on free atoms' orbitals, made orthogonal by Löwdin's method, and our own script averages over energy, so counts and shares are approximate.", "A shell's centre is the mean energy of the middle 80% of its filled states, over all its element's atoms, and its marks are the means around their 10% and 90% points. Its count includes its share of the bonds, so a formally empty shell has one too.", "In our tests against measurement (in arXiv:1505.05245 and arXiv:2007.11150), r²SCAN put the d states of Zn and Cd 1.6 to 3.2 eV too high.", "Energies are from the Fermi level, and states are counted down to −17 eV. A shell may have gaps between its marks, so its centre is a mean and needn't be a level. Weight in a distant band can pull a mark far out, and the centre too.", "Densities of states are of both spins, and are converged to about 5%, except beside narrow peaks and in dips. Those at the Fermi level are averaged over about 0.1 eV, so beside a steep edge they take in its tail.", "The d shell of Sc is wide enough to take in part of the neighbours' states, so its weight in the filled states and at the Fermi level can be too high."], "caution": "Some of these results are doubtful; see the notes after them.", "values": {"filled_shells": {"Sc 3d": {"electrons_per_atom": 2.3, "centre_eV": -1.54, "lower_mark_eV": -4.6, "upper_mark_eV": -0.2}, "Zn 3d": {"electrons_per_atom": 10.0, "centre_eV": -7.54, "lower_mark_eV": -7.8, "upper_mark_eV": -7.3}}, "states_at_the_fermi_level_per_eV_per_atom": 0.41, "mean_states_per_eV_per_atom_in_ranges_from_the_fermi_level": {"−1.5 to 0 eV": 0.42, "−0.3 to 0 eV": 0.46, "0 to 0.3 eV": 0.37, "0 to 1.5 eV": 0.39}, "shares_at_the_fermi_level_percent": {"Sc 3d": 44, "Zn 3d": 1, "the rest": 55}, "states_at_the_fermi_level_per_eV_per_atom_of_its_element": {"Sc 3d": 1.07, "Zn 3d": 0.008}}, "structure": {"cell": {"a": 3.22, "c": 10.209}, "sites": [["Sc", "1a", 0, 0, 0], ["Mg", "2g", 0, 0, 0.3357], ["Zn", "1d", 0.5, 0.5, 0.5], ["Zn", "2h", 0.5, 0.5, 0.1731]], "relaxed_in": "r²SCAN", "starting_structure": "a calculated one from the Alexandria database"}, "ground_state": {"method": "r²SCAN", "program": "our DFT code", "energy_above_hull_meV_per_atom": 64, "magnetic_order": "ferromagnetic", "kind_of_order_is_decided_in_this_method": false}, "notes_on_the_results": {"notes": ["Within 1.5 eV of the Fermi level the density of states, per eV and atom and averaged over about 0.1 eV, is highest (0.49) at +0.85 eV. Within 1.5 eV of the Fermi level it is lowest (0.33) at +1.20 eV.", "The rest of the states lies in shells that aren't named, such as most elements' outer s, or in no orbital, as between the atoms. At the Fermi level it is so large that the named shells are a poor description. Most metals' empty p shells aren't projected on, so their neighbours' counts and shares take in part of that weight.", "The remaining notes are on the crystal's structure and ground state.", "The magnetic order is undecided, since the lowest states are too close to rank with confidence. DFT often gives a metal weak moments that the real one lacks, so this one's may not be real."]}, "run_times": {"this_property": ["Our DFT code, r²SCAN single point with density of states, 2 runs (6 atoms, 2,800-point k-mesh for the density of states, spin-polarised): 21 s (1,734 k-points) and 26 s (484 k-points) on 16 vCPUs."]}}